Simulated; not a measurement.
{"formula": "Ba2CaCuV2F14", "space_group": "C2/c", "property": "orbital make-up of the electronic states", "method": {"name": "r²SCAN+U (U = 1 eV on V), with Löwdin's projections of the states", "program": "our DFT code", "known_error": "In our tests on eleven compounds of Cr to Ni, VASP's U, which acts on other orbitals than our DFT code's, gave the d states 1 to 9 points more of the valence edge, in one made the lowest empty state another band's, and moved the d states' centre up by up to 0.4 eV and the anion's p down by up to 0.6 in the five where those were compared, while another choice of orbitals often changes a share by 10 to 60% of itself."}, "notes": ["Our DFT code projects the states on free atoms' orbitals, made orthogonal by Löwdin's method, and our own script averages over energy, so counts and shares are approximate.", "A shell's centre is the mean energy of the middle 80% of its filled states, over all its element's atoms, and its marks are the means around their 10% and 90% points. Its count includes its share of the bonds, so a formally empty shell has one too.", "What a shell has below the lowest energy that is counted, as in the 2s bands of N, O and F, is left out, so its count can be short.", "Energies are from the valence-band top, and states are counted down to −12 eV, or −17 for Ba 5p. A shell may have gaps between its marks, so its centre is a mean and needn't be a level. Weight in a distant band can pull a mark far out, and the centre too.", "The U lowers the filled states of the shell that it acts on and raises the empty ones, so these figures depend on its size.", "The shares of the highest filled and the lowest empty state are means over any states that are degenerate with them. Those within 0.3 eV can differ, since a flatter band nearby can outweigh that state.", "The rest of the states lies in shells that aren't named, such as most elements' outer s, or in no orbital, as between the atoms. Most metals' empty p shells aren't projected on, so their neighbours' counts and shares take in part of that weight.", "The empty d shells of Ba and Ca are projected on for the shares, and not for the counts.", "The d shells of Ba and Ca are wide enough to take in part of the neighbours' states, so their weight in the filled states can be too high.", "These states are calculated without spin–orbit coupling, which would split Ba 5p.", "The remaining notes are on the crystal's structure and ground state.", "r²SCAN+U can choose the wrong magnetic order, or give one to a crystal that really has none."], "caution": "The crystal's structure or ground state is in some doubt; see the notes after the results.", "values": {"filled_shells": {"Ba 5p": {"electrons_per_atom": 6.0, "centre_eV": -11.58, "lower_mark_eV": -11.7, "upper_mark_eV": -10.6}, "Cu 3d": {"electrons_per_atom": 9.1, "centre_eV": -2.4, "lower_mark_eV": -5.5, "upper_mark_eV": -1.3}, "V 3d": {"electrons_per_atom": 2.9, "centre_eV": -2.41, "lower_mark_eV": -6.0, "upper_mark_eV": 0.0}, "F 2p": {"electrons_per_atom": 5.7, "centre_eV": -4.72, "lower_mark_eV": -6.0, "upper_mark_eV": -3.6}}, "shares_within_0.3_eV_of_the_valence_band_top_percent": {"V 3d": 80, "F 2p": 17, "Cu 3d": 2, "the rest": 1}, "shares_within_0.3_eV_of_the_conduction_band_bottom_percent": {"Cu 3d": 71, "F 2p": 21, "V 3d": 4, "the rest": 3}, "shares_of_the_highest_filled_state_percent": {"V 3d": 79, "F 2p": 18, "Cu 3d": 1, "Ba 5d": 1, "the rest": 1}, "shares_of_the_lowest_empty_state_percent": {"Cu 3d": 71, "F 2p": 21, "V 3d": 4, "Ba 5d": 1, "the rest": 3}, "other_spins_edge_below_the_valence_band_top_eV": 1.61, "other_spins_edge_above_the_conduction_band_bottom_eV": 2.0, "top_and_bottom_have_opposite_spins": false}, "structure": {"cell": {"a": 13.809, "b": 5.368, "c": 14.812, "beta": 91.93}, "sites": [["Ba", "8f", 0.1893, 0.4332, 0.1225], ["Ca", "4e", 0, 0.9202, 0.25], ["Cu", "4a", 0, 0, 0], ["V", "8f", 0.1208, 0.4769, 0.3761], ["F", "8f", 0.0085, 0.4263, 0.6553], ["F", "8f", 0.0522, 0.0668, 0.1167], ["F", "8f", 0.0839, 0.2876, 0.4852], ["F", "8f", 0.1218, 0.205, 0.292], ["F", "8f", 0.1379, 0.2377, 0.9547], ["F", "8f", 0.1597, 0.2976, 0.7761], ["F", "8f", 0.2473, 0.0905, 0.5941]], "relaxed_in": "r²SCAN+U (U = 1 eV on V)", "starting_structure": "a calculated one from the Materials Project"}, "ground_state": {"method": "r²SCAN+U", "program": "our DFT code", "energy_above_hull_meV_per_atom": 0, "magnetic_order": "ferrimagnetic", "kind_of_order_is_decided_in_this_method": false}, "notes_on_the_results": {"notes": ["The highest energy at which Ba 5p holds most of the states is −11.44 eV, and the next band begins 4.60 eV above that.", "The remaining notes are on the crystal's structure and ground state.", "The magnetic order is undecided, since the lowest states are too close to rank with confidence.", "The electrons with a U may settle in several states, and this is the lowest that a search found in this cell.", "The crystal has moments on Cu, which has no U, and in our tests on such compounds the gap in r²SCAN+U was typically a third of HSE06's."]}, "run_times": {"this_property": ["Our DFT code, r²SCAN+U single point with density of states, 2 runs (40 atoms, 75 k-points, 484-point k-mesh for the density of states, spin-polarised): 5.9 to 6.2 min each on 16 vCPUs (AMD EPYC).", "Of these, the runs added for the analysis of the shells (methods run: r²SCAN+U) used 99 vCPU-minutes.", "Of these, the runs added for the analysis of the band edges (methods run: r²SCAN+U) used 94 vCPU-minutes.", "A calculation may also rest on runs that weren't added for it."]}}